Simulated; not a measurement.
{"material": "amorphous Ta₇₃Hf₁₉La₈ oxide", "nominal_atomic_percent": {"Hf": 5.71, "La": 2.41, "O": 69.92, "Ta": 21.95}, "how_its_cells_were_made": "The learned potential PET-MAD-S 1.6 cooled 6 melts of about 99 atoms (starting temperature 4100 to 4400 K) at 90 to 97 K/ps, with its pressure corrected to DFT's, to 45% of their starting temperature, and then to 300 K in a few ps. VASP, in r²SCAN+rVV10 without spin, then relaxed each glass's atoms and volume at 0 K. Springs kept the hot anions from pairing. So fast a quench leaves more disorder than a real glass has, and the composition may really crystallise or unmix.", "cells": 6, "density": {"method": "The volume that VASP's r²SCAN+rVV10 gave after the learned potential's quench.", "known_error": "It was 4% from the measured density (root mean square) in 45 oxide glasses and dense films.", "g_per_cm3": 7.72}, "thermal_conductivity": {"method": "Calculated by the harmonic theory of Allen and Feldman, in r²SCAN+rVV10 without spin, by our plane-wave PAW DFT code. That relaxed each cell's atoms again at its volume, to 0.003 eV/Å, and found its force constants by perturbation theory, at 500 eV and Γ. They were interpolated to 4×4×4 wavevectors, with the long-ranged forces of the Born charges. A mode's diffusivity sums its couplings to the others by the heat flux, and we gave that sum's delta function a Gaussian's standard deviation of 1 to 1.1 meV, which is four spacings of the lower half of the modes. The modes have Bose–Einstein statistics, and the structure is frozen at every temperature. Anharmonicity, the long free paths of sound waves, any electrons' heat and a film's interfaces are left out.", "known_error": "It usually reads low, and it failed its check on films. For about 55 bulk oxide glasses at room temperature, it gave a median 0.8 of the measured value, and 0.65 to 1.1 for eight in ten. About a quarter of those were measured as diffusivities, which we multiplied by our own heat capacities. For 19 oxide and nitride films the median was 0.8 too, but that range was 0.5 to 1.6, and it predicted the changes between one laboratory's films no better than assuming none. In–Zn and In–Ga–Zn oxides read 0.45 to 0.75, and no oxide of Hf or Zr could be checked. Other temperatures are nearly unchecked, and the cold values can be much lower still, as Si₃N₄'s was at 100 K.", "numerical_tests": "In tests on three to fourteen oxide cells each, other k-points, a higher cutoff or HSE06 moved the value at 300 K by under 2%. Twice the atoms moved Al₂O₃'s by 2%, and SiO₂'s by −1 ± 8%. VASP's force constants, with our own sum, agreed within 3% in two cells.", "cautions": ["Some of these results are doubtful; see the notes after them."], "at_300_k_w_per_m_k": 0.665, "its_standard_error_over_the_cells": 0.01, "by_cell_at_300_k_w_per_m_k": {"1": 0.655, "2": 0.704, "3": 0.689, "4": 0.632, "5": 0.653, "6": 0.655}, "thermal_diffusivity_at_300_k_mm2_per_s": 0.298, "by_temperature_w_per_m_k": {"100 K": 0.358, "150 K": 0.473, "200 K": 0.557, "250 K": 0.619, "300 K": 0.665, "400 K": 0.725, "500 K": 0.76, "600 K": 0.782}, "notes_on_the_results": {"cautions": ["In cells 1, 2 and 4, some interpolated modes away from Γ are imaginary, and are left out."]}}, "minimum_thermal_conductivity": {"method": "Cahill and Pohl's formula, for comparison, with the speeds of sound from Voigt's averages of VASP's r²SCAN+rVV10 elastic constants. For those a learned potential proposed how the ions follow a strain.", "known_error": "For about 75 oxides and nitrides, the value at 300 K was a median 1.0 times the measured one, and 0.7 to 1.6 for eight in ten. Such cells' Young's moduli average about a fifth under the measured ones, so the speeds are probably a tenth low.", "longitudinal_and_transverse_speeds_km_per_s": [3.83, 2.07], "at_300_k_w_per_m_k": 0.72, "at_high_temperature_w_per_m_k": 0.77}, "thermodynamics": {"method": "Our harmonic sums over the same r²SCAN+rVV10 modes of our DFT code, at constant volume.", "known_error": "They weren't checked against measurements. They leave out anharmonicity, expansion, the glass transition and the configurational entropy.", "heat_capacity_j_per_g_k": {"100 K": 0.129, "150 K": 0.186, "200 K": 0.23, "250 K": 0.264, "300 K": 0.289, "400 K": 0.322, "500 K": 0.342, "600 K": 0.354}, "vibrational_entropy_at_300_k_j_per_k_and_mole_of_atoms": 21.0, "zero_point_energy_mev_per_atom": 69.8}, "vibrations": {"method": "Our sums over the same harmonic r²SCAN+rVV10 modes and Allen–Feldman diffusivities of our DFT code, with the cells pooled. A participation ratio is 1 where all atoms share a mode's energy equally.", "known_error": "They weren't checked against measurements. In four cells of various glasses, VASP's wavenumbers agreed within about 5 cm⁻¹ (root mean square). So small a cell describes the lowest band poorly, and overstates a localised mode's participation ratio.", "columns": ["per cent of the modes", "their mean diffusivity in mm²/s", "per cent of the conductivity at 300 K", "their mean participation ratio at Γ", "per cent of the infrared intensity at Γ, by the Born charges of every cell"], "by_wavenumber_per_cm": {"0 to 100": [11.9, 0.496, 26.3, 0.25, 0.9], "100 to 200": [18.7, 0.314, 25.3, 0.34, 4.8], "200 to 300": [15.9, 0.26, 16.5, 0.37, 12.0], "300 to 400": [13.2, 0.262, 12.4, 0.33, 14.9], "400 to 500": [11.6, 0.198, 7.2, 0.25, 13.1], "500 to 600": [7.8, 0.19, 3.9, 0.17, 15.5], "600 to 700": [8.2, 0.243, 4.2, 0.2, 21.2], "700 to 800": [4.7, 0.254, 2.0, 0.19, 11.0], "800 to 900": [4.3, 0.313, 1.8, 0.21, 4.2], "900 to 1000": [3.4, 0.134, 0.5, 0.12, 2.2], "1000 to 1100": [0.2, 0.017, 0.0, 0.06, 0.1]}}, "dielectric_response": {"method": "Perturbation theory in r²SCAN+rVV10 by our DFT code, on a shifted 2×2×2 mesh, with the ions' part from the harmonic modes at Γ. One soft mode can dominate that part in a cell, so these are medians over every cell.", "known_error": "These weren't themselves checked against measurements. In 356 oxide cells both constants were a median 2% above those of a method in VASP, whose static constant erred by about 25% against measured oxides. That one was 1.6 to 1.8 times too high for five of nine films with much La or Zr, and only 0.4 to 0.6 of the four highest measured constants, those of Nb₂O₅, SrTa₂O₆, LaLuO₃ and a bismuth borate.", "electronic_dielectric_constant": 4.26, "static_dielectric_constant": 18.8, "mean_born_charges_e": {"Hf": 5.29, "La": 4.55, "O": -2.46, "Ta": 5.92}}, "run_times": ["r²SCAN+rVV10 relaxation, perturbation theory with a field and Allen–Feldman sums in our DFT code, 6 runs (96 to 100 atoms): 568 to 769 s each on 16 vCPUs (AMD EPYC)."]}